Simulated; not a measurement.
{"formula": "Ba2In2Ge", "space_group": "C2/m", "property": "optical response and colour of a metal", "method": {"name": "r²SCAN", "program": "dft", "known_error": "In our tests on 21 metals, its reflectance near 633 nm missed the measured one by 4 percentage points in the median, but by 19 to 28 in copper, TiN and AuAl₂, and in an earlier test by 38 in VN."}, "notes": ["The spectrum is that of independent particles, without local fields or spin–orbit coupling. The free electrons' damping isn't calculated, but taken as 0.1 eV. The transitions between bands are smeared by 0.1 eV, and their lifetimes, which would smooth peaks and dips, are left out.", "A reflectance is a flat surface's at normal incidence, and the colour is that of its mirror reflection in daylight. They and ε are means over polarisations. The film is free-standing and has that mean ε, and the sunlight is AM1.5G. The sphere is far smaller than the wavelength, and a value for a range is a mean over photon energy.", "The lowest plasmon is taken as the first energy at which ε₁ rises through zero with an ε₂ under 2, or under 5 if that zero is sharp. The strongest peak of energy loss can lie far higher. Over 8 eV ε₁ often grazes zero, so the plasmon can be many eV wide, and another zero could have counted. Its energy hasn't been tested against measurement."], "values": {"unscreened_plasma_energy_of_free_electrons_eV": 2.36, "least_unscreened_plasma_energy_over_polarisations_eV": 1.51, "polarisation_of_plasmon_and_onset": "in the direction in which the crystal conducts best", "lowest_plasmon_eV": 10.22, "interband_onset_eV": null, "reflectance_percent": {"450 nm": 43, "550 nm": 45, "633 nm": 44, "650 nm": 45}, "permittivity_at_633_nm": {"ε1": 3.4, "ε2": 14}, "interband_ε2": {"0.5 eV": 26, "0.75 eV": 14, "1 eV": 15, "1.25 eV": 18, "1.5 eV": 17, "2 eV": 14, "3 eV": 11, "5 eV": 5.3}, "colour_CIELAB": {"L*": 72, "a*": 0, "b*": 1, "C*": 1}, "sunlight_absorbed_by_an_opaque_piece_percent": 54, "daylight_through_a_10_nm_film_percent": 32, "width_of_hyperbolic_range_eV": 0.0, "absorption_of_a_small_sphere_in_water_um2_per_um3": {"400 to 700 nm": 18, "700 to 1350 nm": 6.4}, "mean_interband_ε2_from_800_to_2500_nm": 17}, "structure": {"cell": {"a": 13.284, "b": 4.55, "c": 12.696, "beta": 112.81}, "sites": [["Ba", "4i", 0.0989, 0, 0.3959], ["Ba", "4i", 0.2884, 0, 0.8641], ["In", "4i", 0.0161, 0, 0.8976], ["In", "4i", 0.3752, 0, 0.375], ["Ge", "4i", 0.4212, 0, 0.1789]], "relaxed_in": "r²SCAN", "starting_structure": "a calculated one from the Alexandria database"}, "ground_state": {"method": "r²SCAN", "program": "dft", "energy_above_hull_meV_per_atom": 80, "magnetic_order": "none"}, "notes_on_the_results": {"notes": ["The free electrons' plasma energy is 2.36 eV (3.3 along b, 1.8 nearly perpendicular to the bc plane and 1.5 at 3° from c). The plasmon is given for light polarised in the direction in which the crystal conducts best. That polarisation's ε₁ first rises through zero at 0.84 eV, but with an ε₂ of 10 that is too damped to count as a plasmon. The lowest zero that is sharp, or has little loss, is the plasmon at 10.22 eV.", "Up to 8 eV, the mean ε₂ of the transitions between bands has a local peak of 20 at 1.4 eV. For light polarised in the direction in which the crystal conducts best, the ε₂ of the transitions between bands is already over 1 at 0.3 eV, the lowest energy that is looked at, so no onset is given. A clear window, in which it stays under 1 just above the plasmon, is looked for only where the plasmon lies under 5 eV.", "At 633 nm, depending on the polarisation, the reflectance runs from 39 to 49%, a contrast of 9 points by the unrounded values.", "The absorption of a small sphere of it in water has no strong, clear peak between 0.5 and 5 eV, but rises to 100 μm² per μm³ by 5 eV. The sphere's plasmon needs ε₁ near −3.5 and a small ε₂.", "From 2.71 eV to 4.80 eV, ε₁ is negative for one polarisation and positive for another, and that is the widest of several such stretches. But to count as hyperbolic it has to be larger in size than ε₂ in both, and no such range is 0.05 eV wide. Within that stretch it comes nearest at 3.96 eV, where ε is −4.1 + 8.1i at 10° from c and 2.6 + 6.9i at 33° from a."]}, "run_times": {"this_property": ["r²SCAN single point with independent-particle optics (10 atoms, 180 k-points, 175 bands, k·p interpolation between the k-points): 56 s on 16 vCPUs (Intel Xeon)."]}}